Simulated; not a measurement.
{"formula": "Zr2Pd2Ga3", "space_group": "C2/m", "property": "electric field gradients and quadrupole couplings", "method": {"name": "r²SCAN", "program": "our DFT code", "known_error": "In our tests on 74 crystals, 83 quadrupole couplings of various elements lay typically 10% from the measured ones, and within 25% four times in five, though small ones can be far off."}, "notes": ["The gradients are for atoms at rest. Vzz is the tensor's principal value of largest size. A coupling is the size of eQVzz/h, for the isotope's tabulated quadrupole moment Q (Stone, IAEA, INDC(NDS)-0833, 2021). A site's number counts its element's sites in the structure's order.", "The gradient at Pd is what is left of large parts that cancel. In our repeats of gradients over 0.3 × 10²¹ V/m² that passed our other checks, our DFT code's and VASP's sizes differed by over a quarter at 3 of 36 sites of Pd and 12 of 55 of Pt."], "caution": "Some of these results are doubtful; see the notes after them.", "values": {"sites": {"Zr": {"Vzz_1e21_V_per_m2": -3.03, "asymmetry": 0.5, "isotope": "91Zr", "quadrupole_coupling_size_MHz": 12.9, "highest_NQR_line_MHz": 3.71}, "Pd": {"Vzz_1e21_V_per_m2": 5.59, "asymmetry": 0.35, "isotope": "105Pd", "quadrupole_coupling_size_MHz": 89.2, "highest_NQR_line_MHz": 26.1}, "Ga1": {"Vzz_1e21_V_per_m2": -2.63, "asymmetry": 0.94, "Vzz_axis": "along b", "isotope": "69Ga", "quadrupole_coupling_size_MHz": 10.9, "highest_NQR_line_MHz": 6.18}, "Ga2": {"Vzz_1e21_V_per_m2": 4.47, "asymmetry": 0.42, "Vzz_axis": "towards a neighbouring Ga", "isotope": "69Ga", "quadrupole_coupling_size_MHz": 18.5, "highest_NQR_line_MHz": 9.5}}}, "structure": {"cell": {"a": 9.857, "b": 4.158, "c": 6.429, "beta": 114.46}, "sites": [["Zr", "4i", 0.3521, 0, 0.2221], ["Pd", "4i", 0.3543, 0, 0.7792], ["Ga", "2a", 0, 0, 0], ["Ga", "4i", 0.1064, 0, 0.4391]], "relaxed_in": "r²SCAN", "starting_structure": "a calculated one from the Alexandria database"}, "ground_state": {"method": "r²SCAN", "program": "our DFT code", "energy_above_hull_meV_per_atom": 59, "magnetic_order": "none"}, "notes_on_the_results": {"notes": ["By Löwdin's projections, Ga1's p orbital along the axis of Vzz holds 0.91 electrons, and the two across it 0.85 each on average; Ga2's p orbital along the axis of Vzz holds 0.72 electrons, and the two across it 0.87 each on average. These counts move charge from anions to cations, so they compare only between sites with like neighbours, and to about 0.03 electron. In our tests an imbalance of under 0.2 electron followed the gradient poorly.", "At Zr and Pd, a coarser mesh of k-points may change the gradient by up to a quarter, or by 0.04 × 10²¹ V/m² where it is small.", "Where the asymmetry is near 1, Vzz's sign and axis say little."]}, "run_times": {"this_property": ["Our DFT code, r²SCAN single point with electric field gradients, 2 runs (7 atoms): 17 s (1,600 k-points) and 32 s (3,600 k-points) on 16 vCPUs (AMD EPYC).", "Our DFT code, r²SCAN single point (7 atoms, 800 k-points): 14 s on 16 vCPUs (AMD EPYC).", "Together these used 17 vCPU-minutes."]}}